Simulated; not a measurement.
{"formula": "Ta5Ni4P4", "space_group": "I4/m", "property": "optical response and colour of a metal", "method": {"name": "r²SCAN", "program": "dft", "known_error": "In our tests on 21 metals, its reflectance near 633 nm missed the measured one by 4 percentage points in the median, but by 19 to 28 in copper, TiN and AuAl₂, and in an earlier test by 38 in VN."}, "notes": ["The spectrum is that of independent particles, without local fields or spin–orbit coupling. The free electrons' damping isn't calculated, but taken as 0.1 eV. The transitions between bands are smeared by 0.1 eV, and their lifetimes, which would smooth peaks and dips, are left out.", "A reflectance is a flat surface's at normal incidence, and the colour is that of its mirror reflection in daylight. They and ε are means over polarisations. The film is free-standing and has that mean ε, and the sunlight is AM1.5G. The sphere is far smaller than the wavelength, and a value for a range is a mean over photon energy.", "The lowest plasmon is taken as the first energy at which ε₁ rises through zero with an ε₂ under 2, or under 5 if that zero is sharp. The strongest peak of energy loss can lie far higher. Over 8 eV ε₁ often grazes zero, so the plasmon can be many eV wide, and another zero could have counted. Its energy hasn't been tested against measurement."], "structure": {"cell": {"a": 9.891, "c": 3.502}, "sites": [["Ta", "2a", 0, 0, 0], ["Ta", "8h", 0.3052, 0.3685, 0], ["Ni", "8h", 0.1107, 0.5866, 0], ["P", "8h", 0.0549, 0.2596, 0]], "relaxed_in": "r²SCAN", "starting_structure": "a calculated one from the Materials Project"}, "values": {"unscreened_plasma_energy_of_free_electrons_eV": 2.54, "least_unscreened_plasma_energy_over_polarisations_eV": 2.45, "polarisation_of_plasmon_and_onset": "none, as they are those of the mean ε", "lowest_plasmon_eV": 22.62, "interband_onset_eV": null, "reflectance_percent": {"450 nm": 49, "550 nm": 50, "633 nm": 51, "650 nm": 52}, "permittivity_at_633_nm": {"ε1": 4.8, "ε2": 21}, "interband_ε2": {"0.5 eV": 54, "0.75 eV": 47, "1 eV": 40, "1.25 eV": 34, "1.5 eV": 28, "2 eV": 21, "3 eV": 17, "5 eV": 12}, "colour_CIELAB": {"L*": 76, "a*": 0, "b*": 1, "C*": 1}, "sunlight_absorbed_by_an_opaque_piece_percent": 45, "daylight_through_a_10_nm_film_percent": 22, "width_of_hyperbolic_range_eV": 0.0, "absorption_of_a_small_sphere_in_water_um2_per_um3": {"400 to 700 nm": 12, "700 to 1350 nm": 4.3}, "mean_interband_ε2_from_800_to_2500_nm": 40}, "ground_state": {"method": "r²SCAN", "program": "dft", "energy_above_hull_meV_per_atom": 0, "magnetic_order": "none"}, "notes_on_the_results": {"notes": ["The free electrons' plasma energy is 2.54 eV (2.4 across c and 2.7 along c). The mean ε₁ first rises through zero at 0.37 eV, but with an ε₂ of 74 that is too damped to count as a plasmon. The lowest zero that is sharp, or has little loss, is the plasmon at 22.62 eV.", "The mean ε₂ of the transitions between bands is already over 1 at 0.3 eV, the lowest energy that is looked at, so no onset is given. A clear window, in which it stays under 1 just above the plasmon, is looked for only where the plasmon lies under 5 eV.", "At 633 nm, depending on the polarisation, it reflects 51% across c and 53% along c, a contrast of 3 points by the unrounded values.", "The absorption of a small sphere of it in water has no strong, clear peak between 0.5 and 5 eV, but rises to 39 μm² per μm³ by 5 eV. The sphere's plasmon needs ε₁ near −3.5 and a small ε₂.", "From 7.64 eV to 7.86 eV, ε₁ is negative for one polarisation and positive for another, and that is the widest of several such stretches. But to count as hyperbolic it has to be larger in size than ε₂ in both, and no such range is 0.05 eV wide. Within that stretch it comes nearest at 7.76 eV, where ε is 0.30 + 8.1i across c and −1.2 + 8.7i along c."]}, "run_times": {"this_property": ["r²SCAN single point with independent-particle optics (13 atoms, 375 k-points, 99 empty bands): 35 min on 4 vCPUs (AMD EPYC)."]}}